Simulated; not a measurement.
{"formula": "InHfRuO6", "space_group": "P4_2nm", "property": "magnetocrystalline anisotropy and orbital moments", "method": {"name": "r²SCAN with spin–orbit coupling, in the projected form, by second variation, without the spins' canting", "program": "dft", "known_error": "On insulators with first-row d³ or high-spin d⁵ ions in our tests, it missed the measured anisotropy by up to 0.35 meV per magnetic atom. On eight of those in the DFT code, second variation missed by up to 0.13 meV, which was half of that crystal's measured value, and gave the wrong sign for one with a tiny anisotropy. r²SCAN has no unique form for spins that can tilt. On 60 random magnets with small cells, in the DFT code but with older PAW data and coarser k-meshes, the spin–orbit part in its multicollinear form, which we trust less, differed from the projected form's by a median of 21%, and had the other sign for 6."}, "notes": ["With so heavy an element, second variation can be a third off a self-consistent result.", "With 4d and 5d ions we have set three insulators against measurements, whose sizes are uncertain by a factor of two or three. For SrRu₂O₆ and NaOsO₃ r²SCAN gave the measured easy axis, but a smaller size, by up to about five times, or fifteen with canting left out. For (NH₄)₂ReF₆, with rubidium standing in for its ammonium, it gave about twice the size that a powder's susceptibility suggests, and the other sign.", "The anisotropy is for 0 K, and includes the dipolar energy. We haven't tested the orbital moments against measurements.", "An element's sites are numbered as they come in the structure.", "The remaining notes are on the crystal's structure and ground state.", "The magnetic orders were compared without spin–orbit coupling, which is strong on Ru, and can change which is lowest.", "r²SCAN can choose the wrong magnetic order, or give one to a crystal that really has none."], "caution": "The crystal's structure or ground state is in some doubt; see the notes after the results.", "structure": {"cell": {"a": 4.781, "c": 9.498}, "sites": [["In", "2a", 0, 0, 0], ["Hf", "2a", 0, 0, 0.3314], ["Ru", "2a", 0, 0, 0.6657], ["O", "4c", 0.1851, 0.1851, 0.5073], ["O", "4c", 0.1933, 0.1933, 0.8178], ["O", "4c", 0.2111, 0.2111, 0.1726]], "relaxed_in": "r²SCAN", "starting_structure": "a calculated one from the Alexandria database"}, "values": {"anisotropy_constant_MJ_per_m3": -1.5, "anisotropy_energy_meV_per_magnetic_atom": -1.0, "easy_plane_at_right_angles_to": "c", "direction_is_clear_of_the_known_error": true, "orbital_moments_μB": {"spins along c": {"Ru": -0.013, "O1": 0.001, "O2": 0.001, "O3": 0.007}, "spins along a": {"Ru": -0.023, "O1": 0.004, "O2": 0.004, "O3": 0.001}}}, "ground_state": {"method": "r²SCAN", "program": "dft", "energy_above_hull_meV_per_atom": 42, "magnetic_order": "antiferromagnetic"}, "notes_on_the_results": {"notes": ["In the calculated order, spins are opposed in all of the Ru–Ru pairs at 4.78 Å and in half at 5.83 Å. The real crystal's pattern can be another.", "Spin–orbit coupling is added to the collinear state by second variation. In r²SCAN the spin moments within atomic spheres are Ru ±1.59, O1 ±0.11, O2 ±0.08, O3 ±0.09 μB. Without spin–orbit coupling, and on a rough k-mesh, the gap is about 0.9 eV.", "The spins lie in the plane at right angles to c. Along c they cost 1.02 meV per magnetic atom more, so K = −1.50 MJ/m³.", "In meV per magnetic atom, the energy along a less that along c is made of −1.02 from spin–orbit coupling in second variation and +0.01 from the dipolar fields between the atoms (without a sample's shape). Half the change in each element's spin–orbit energy is In +0.02, Hf −0.05, Ru −0.97, O −0.03. That splits what two elements cause together equally between them, and would add up to the first part if second order were exact.", "Orbital moments are means over a site's atoms, projected on orthogonalised (Löwdin) atomic orbitals, in second variation, and positive where parallel to the atom's spin.", "The dipolar part is summed over the spin density of the run without spin–orbit coupling. It leaves out each atom's field on itself, taking an atom to be all the points that lie nearest to it.", "In its projected form, r²SCAN sees the spin density only along the direction that is being tested, so a tilt of the spins away from that direction has no exchange field. Symmetry lets the spins cant when they lie along some of these directions. The projected form leaves out the energy of that canting, which can exceed the whole anisotropy, and reverse its sign. Second variation in the multicollinear form, which includes canting but can also give an ion a false anisotropy, above all one of spin ½, would make the whole energy along a less that along c −1.41 meV per magnetic atom, in place of −1.02.", "The finest k-mesh has 256 points, with a smearing of 0.05 eV. The directions are compared by their free energies at that smearing. The PAW data and the cutoff, of 594 eV, are the defaults of the DFT code.", "The remaining notes are on the crystal's structure and ground state.", "Without a U, the gap in r²SCAN of a compound with moments on an open d shell can be several times too narrow."]}, "run_times": {"this_property": ["r²SCAN single point (36 atoms, 32 k-points, spin-polarised): 16 s on 8 vCPUs (Intel Xeon).", "NumPy and SciPy, dipolar sum over the spin density: 17 s on 8 vCPUs (Intel Xeon).", "r²SCAN single point with force-theorem magnetic anisotropy, continued from the converged state, 3 runs (36 atoms, 32 k-points, spin-polarised): from 78 s to 5.0 min (256-point k-mesh for the non-self-consistent bands) on 8 vCPUs (Intel Xeon), summing to 9.6 min.", "Together these used 81 vCPU-minutes."]}}